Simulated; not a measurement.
{"formula": "SnGe3Te4", "space_group": "Pmn2_1", "property": "Seebeck coefficient against doping and temperature", "of": {"carriers": "electrons"}, "method": {"name": "Boltzmann equation at a constant relaxation time, on r²SCAN's bands with spin–orbit coupling and without rVV10", "program": "The DFT code and BoltzTraP2 26.3.1", "known_error": "In our tests on 18 doped crystals with gaps under 1 eV in r²SCAN, it missed 76 measured coefficients by 24 μV/K in the median, and nine in ten by under 100. Our checks add no k-points between the lines that a note describes, so a value can occasionally be off by several times what they show, above all where many bands cross near an edge, as in a supercell."}, "notes": ["The undoped values hang on the gap, and the coefficient above all on the assumption that electrons and holes have the same relaxation time. At 300 K they hold only for a perfect crystal, since a real one's defects can outnumber so few carriers.", "Each mass is that of one parabolic band with as many electrons and the same conductivity or Seebeck coefficient. Those are of the electrons alone, and count the undoped crystal's own among them.", "The values without an axis are for grains of all orientations side by side.", "While one sign of carrier conducts, the coefficient depends on how the relaxation time changes with energy, and not on its length. The second set of values has scattering in proportion to the density of states, which in doped crystals missed measurements by more, nearly always falling short, and sometimes had the wrong sign.", "The highest power factor is sought among the dopings of 10¹⁷ to 10²¹ per cm³ that give the coefficient the carriers' own sign, and leave the Fermi level within 0.5 eV of the gap.", "Doping only moves the Fermi level in the static crystal's bands, which is crude at 10²¹ per cm³. Phonon drag and polarons are left out, and whether the crystal can be so doped or so heated isn't calculated.", "The remaining notes are on the crystal's structure and ground state.", "Without spin–orbit coupling, a narrow gap in r²SCAN+rVV10 of a compound of Sb, Te, Hg or Tl can be too wide as well as too narrow."], "caution": "Some of these results are doubtful; see the notes after them.", "structure": {"cell": {"a": 12.126, "b": 6.128, "c": 6.145}, "sites": [["Sn", "2a", 0, 0.2387, 0], ["Ge", "2a", 0, 0.7777, 0.4872], ["Ge", "4b", 0.2495, 0.2838, 0.4846], ["Te", "2a", 0, 0.2435, 0.5167], ["Te", "2a", 0, 0.7458, 0.033], ["Te", "4b", 0.2435, 0.7411, 0.5326]], "relaxed_in": "r²SCAN+rVV10", "starting_structure": "a calculated one from the Alexandria database"}, "values": {"net_doping_per_cm3": [1e+18, 1e+19, 1e+20, 1e+21], "seebeck_coefficient_microvolt_per_K": {"300 K": [-475, -293, -168, -74], "600 K": [-279, -457, -283, -137], "900 K": [null, -182, -346, -183]}, "seebeck_coefficient_with_scattering_by_density_of_states_microvolt_per_K": {"300 K": [-346, -159, -48, -29], "600 K": [null, -294, -138, -65], "900 K": [185, null, -204, -102]}, "seebeck_coefficient_by_axis_microvolt_per_K": {"a": {"300 K": [-483, -300, -170, null], "600 K": [null, -459, -284, null], "900 K": [null, null, null, null]}, "b": {"300 K": [null, null, null, -75], "600 K": [null, null, null, -131], "900 K": [null, -178, null, null]}, "c": {"300 K": [null, null, null, null], "600 K": [null, null, null, null], "900 K": [null, null, null, null]}}, "conductivity_over_relaxation_time_1e18_per_ohm_m_s": {"300 K": [null, null, null, 57], "600 K": [0.11, null, null, 55], "900 K": [1.1, 1.1, null, 53]}, "conductivity_over_relaxation_time_by_axis_1e18_per_ohm_m_s": {"a": {"300 K": [0.12, 1.1, 10, null], "600 K": [0.16, 0.98, 9.4, null], "900 K": [1.7, 1.8, null, null]}, "b": {"300 K": [null, null, null, 61], "600 K": [null, null, null, 57], "900 K": [1.1, 1.2, null, null]}, "c": {"300 K": [null, null, null, null], "600 K": [null, null, null, null], "900 K": [0.4, null, null, null]}}, "undoped_seebeck_coefficient_microvolt_per_K": {"300 K": null, "600 K": null, "900 K": null}, "undoped_seebeck_coefficient_with_scattering_by_density_of_states_microvolt_per_K": {"300 K": null, "600 K": 258, "900 K": 200}, "undoped_seebeck_coefficient_by_axis_microvolt_per_K": {"a": {"300 K": null, "600 K": null, "900 K": null}, "b": {"300 K": null, "600 K": null, "900 K": null}, "c": {"300 K": null, "600 K": null, "900 K": null}}, "undoped_conductivity_over_relaxation_time_1e18_per_ohm_m_s": {"300 K": 0.00021, "600 K": 0.099, "900 K": 1.1}, "undoped_conductivity_over_relaxation_time_by_axis_1e18_per_ohm_m_s": {"a": {"300 K": 0.0003, "600 K": 0.15, "900 K": 1.7}, "b": {"300 K": 0.00026, "600 K": 0.11, "900 K": 1.1}, "c": {"300 K": null, "600 K": null, "900 K": 0.4}}, "undoped_carriers_of_each_sign_per_cm3": {"300 K": 950000000000000.0, "600 K": 5.3e+17, "900 K": 6.9e+18}, "fermi_level_above_the_conduction_band_bottom_eV": {"300 K": [-0.07, 0.0, 0.08, 0.22], "600 K": [-0.21, -0.1, 0.03, 0.2], "900 K": [-0.26, -0.21, -0.05, 0.17]}, "conductivity_mass_in_electron_masses": {"300 K": [null, null, null, 0.5], "600 K": [0.45, null, null, 0.51], "900 K": [0.49, 0.49, null, 0.53]}, "seebeck_mass_in_electron_masses": {"300 K": [0.87, 0.96, 1.6, 2.6], "600 K": [1.8, 1.8, 2.1, 2.7], "900 K": [null, 2.4, 2.4, 2.8]}, "highest_power_factor_over_relaxation_time_1e10_W_per_m_K2_s": {"300 K": null, "600 K": null, "900 K": null}, "doping_at_that_power_factor_per_cm3": {"300 K": null, "600 K": null, "900 K": null}, "seebeck_coefficient_at_that_power_factor_microvolt_per_K": {"300 K": null, "600 K": null, "900 K": null}, "with_a_coefficient_of_at_least_100_microvolt_per_K": {"highest_power_factor_over_relaxation_time_1e10_W_per_m_K2_s": {"300 K": null}, "doping_at_that_power_factor_per_cm3": {"300 K": null}, "seebeck_coefficient_at_that_power_factor_microvolt_per_K": {"300 K": null}}, "gap_of_these_bands_eV": 0.49}, "ground_state": {"method": "r²SCAN+rVV10", "program": "dft", "energy_above_hull_meV_per_atom": 41, "magnetic_order": "none"}, "notes_on_the_results": {"notes": ["The undoped crystal's own electrons and holes change the coefficient by 10 μV/K or more up to 10¹⁸ per cm³ at 600 K and up to 10¹⁹ at 900 K, and the second set's often at heavier doping and lower temperature too. Those values, of which some even have their sign reversed, hang on the gap, and on giving electrons and holes the same relaxation time. r²SCAN usually makes a gap too narrow.", "The bands have a gap of 0.49 eV, against a gap of 0.57 eV without spin–orbit coupling.", "The sums count the calculated bands' states within 1.2 eV of the band edges, with BoltzTraP2's limit on the Fermi function's argument (fd._FD_XMAX) set to 60. For the second set, our script finds the mean squared velocity at each energy in bins of 0.005 meV, on up to eight randomly shifted k-meshes. Some of the higher conduction bands in that range were left out, which can make the values at 900 K slightly off.", "BoltzTraP2 interpolated the bands from 2,407 k-points that symmetry leaves distinct, and misses further points near the edges by about 4 meV. The crystal's lattice planes lie up to 12.1 Å apart, so each k-point near a band edge was put on a line of 16 across the zone, at right angles to those planes. As a check, the sums were repeated with lines of half as many, and with a Fourier series that is smoother from one line to the next, each time with other random shifts. That changes the given tables of Seebeck coefficients and conductivities by 5% or less, with a coefficient's size taken as at least 86 μV/K and at most 500. Any that it changes by over 5%, or doesn't give, is null, as is an axis's coefficient wherever its conductivity is. So is any mass or power factor that rests on one, or itself changes by over 10%, or whose best doping isn't settled."]}, "run_times": {"this_property": ["r²SCAN single point, 2 runs (16 atoms): 14 s (18 k-points) and 39 s (100 k-points) on 4 vCPUs (AMD EPYC).", "r²SCAN single point with band energies, 4 runs (16 atoms, 48 k-points): from 17 s (bands at 26 k-points) to 39 s (bands at 65 k-points) on 16 vCPUs, summing to 1.8 min.", "r²SCAN single point with band energies (16 atoms, 48 k-points, bands at 7 k-points): 32 s on 4 vCPUs (AMD EPYC).", "r²SCAN+SOC single point with band energies, 18 runs (16 atoms, 48 k-points): from 73 s (bands at 27 k-points) to 10 min (bands at 144 k-points) on 16 vCPUs, summing to 90 min.", "BoltzTraP2, band interpolation and Boltzmann transport, 3 runs (16 atoms, 48 bands): from 89 s to 2.0 min (both of those: 2,407 irreducible k-points) on 4 vCPUs, summing to 5.3 min.", "Together these used 25 vCPU-hours."]}}